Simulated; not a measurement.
{"formula": "Y2CoCu3Ga4", "space_group": "P-4m2", "property": "plasma frequency and Fermi velocity", "method": {"name": "r²SCAN", "program": "The DFT code and BoltzTraP2 26.3.1", "known_error": "In our tests on 28 metals, its plasma frequencies missed the measured ones by 13% in the median and were mostly too high, most of all in the magnets Fe and FeSn, at 1.7 and 2.6 times the measured."}, "notes": ["BoltzTraP2 interpolated the bands from 2754 irreducible k-points. The sums over the Fermi surface are at 300 K, without spin–orbit coupling. The plasma frequency is Drude's, unscreened. All electrons are taken to have one mean free path λ, which isn't calculated. Correlations that make electrons heavier are left out.", "These are the figures of the magnetic order that is given, and can change much with that order.", "The remaining notes are on the crystal's structure and ground state.", "r²SCAN puts the magnetic metals Cr, Fe and Co too low in energy beside many of their compounds, so one that has been made can seem unstable, most of all where that element is among its competing phases.", "r²SCAN can give a metal moments that are too large, or that the real one lacks, and can choose the wrong order."], "values": {"plasma_frequency_eV": 3.39, "rms_fermi_velocity_1e5_m_per_s": 4.32, "resistivity_times_mean_free_path_1e-16_ohm_m2": 19.5, "lowest_plasma_frequency_eV": 2.78, "highest_plasma_frequency_eV": 3.65, "resistivity_times_mean_free_path_along_best_axis_1e-16_ohm_m2": 16.8, "resistivity_times_mean_free_path_along_worst_axis_1e-16_ohm_m2": 28.5}, "structure": {"cell": {"a": 4.081, "c": 10.025}, "sites": [["Y", "2g", 0, 0.5, 0.243], ["Co", "1a", 0, 0, 0], ["Cu", "1b", 0.5, 0.5, 0], ["Cu", "2g", 0, 0.5, 0.6359], ["Ga", "1c", 0.5, 0.5, 0.5], ["Ga", "1d", 0, 0, 0.5], ["Ga", "2g", 0, 0.5, 0.8736]], "relaxed_in": "r²SCAN", "starting_structure": "a calculated one from the Alexandria database"}, "ground_state": {"method": "r²SCAN", "program": "dft", "energy_above_hull_meV_per_atom": 19, "magnetic_order": "antiferromagnetic"}, "notes_on_the_results": {"notes": ["The plasma frequency is 3.65 eV in the ab plane and 2.78 along c, with a root mean square of 3.39. On their own k-mesh, these sums have 0.39 states per eV and atom at the Fermi level.", "The resistivity times λ is 16.8 × 10⁻¹⁶ Ω m² in the ab plane and 28.5 along c, with a harmonic mean of 19.5."]}, "run_times": {"this_property": ["r²SCAN single point with band energies, 21 runs (20 atoms, 294 k-points, spin-polarised): from 50 s (bands at 32 k-points) to 4.4 min (bands at 320 k-points) on 16 vCPUs (AMD EPYC), summing to 61 min.", "BoltzTraP2, band interpolation and Boltzmann transport, 6 runs (20 atoms, 22 bands): from 5 s (32 irreducible k-points) to 99 s (2,754 irreducible k-points) on 4 vCPUs (AMD EPYC), summing to 2.4 min.", "Together these used 16 vCPU-hours."]}}